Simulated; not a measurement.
{"material": "amorphous W₇₈Ca₂₂", "nominal_atomic_percent": {"Ca": 22.0, "W": 78.0}, "how_its_cells_were_made": "The learned potential PET-MAD-S 1.6 cooled 6 melts of about 100 atoms (starting temperature 3000 to 3400 K) at 33 to 38 K/ps, with its pressure corrected to DFT's, to 45% of their starting temperature, and then to 300 K in a few ps. VASP, in r²SCAN at one k-point, without spin, then relaxed each glass's atoms and volume at 0 K. So fast a quench leaves more disorder than a real glass has, and the composition may really crystallise or unmix.", "caution": "Some of these results are doubtful; see the notes after them.", "cells": 6, "density": {"method": "The volume that VASP's r²SCAN gave after the learned potential's quench.", "known_error": "Against 31 measured amorphous metals it was 3% high on average, and its root-mean-square error in a change was 9%.", "g_per_cm3": 11.5}, "resistivity": {"method": "Calculated by the Kubo–Greenwood formula, in r²SCAN without spin, by our plane-wave PAW DFT code, at 500 eV on a shifted 3×3×3 mesh. The formula's delta function is broadened to a half-width of 0.1 eV at 1/e of its height. The cells' conductivities are averaged over the axes and then over the cells. The structure is VASP's relaxed one, with no thermal motion, so the temperature enters only by the Fermi function. Spin–orbit coupling, localisation beyond the cell, and a real sample's impurities, voids and surfaces are left out.", "known_error": "It narrowly missed our bar on 93 measured amorphous metals with under 40% of Mn, Fe and Co. It was about 10% low on average, and the root-mean-square error of the logarithm was 26% (32% among films), against 53% for one constant. By a split made afterwards, the 71 that are based on transition metals give 21% against 28%, with 83% of clearly different pairs in the right order, where our bar is 85%. All ten that measure over 300 µΩ cm came out at 0.4 to 0.7 of that. Only one of the 93 held nitrogen, and none was a boride or phosphide of an early transition metal.", "numerical_tests": "In tests on other cells, a 4×4×4 mesh moved seven resistivities by −2 to +7%. In PBEsol, 200 atoms moved three glasses' by about 1%, and raised a better conductor's by 19%. Our own sum on VASP's matrix elements agreed within 3% in three cells, in r²SCAN and PBEsol.", "cautions": ["Some of these results are doubtful; see the notes after them."], "at_300_k_microohm_cm": 182.0, "its_standard_error_over_the_cells": 2.0, "by_cell_microohm_cm": {"1": 179.0, "2": 177.0, "3": 182.0, "4": 187.0, "5": 180.0, "6": 188.0}, "at_other_broadenings_microohm_cm": {"0.05 eV": 197.0, "0.2 eV": 174.0, "0.4 eV": 169.0}, "notes_on_the_results": {"cautions": ["In cells 1 and 4, the program found no broadening at which the conductivity is level at 300 K.", "Among the checked alloys that were calculated at 100 to 200 µΩ cm, one constant did as well as this method (22%), so a small difference from another such alloy may not be real."]}}, "thermal_conductivity": {"method": "The electrons' part is from the same Kubo–Greenwood sums, in r²SCAN without spin, by our plane-wave PAW DFT code. The vibrations' part is by the harmonic theory of Allen and Feldman, in r²SCAN without spin, by our plane-wave PAW DFT code. That relaxed the atoms of cells 1 and 2 again, and found the force constants by perturbation theory, at 500 eV and Γ with the levels smeared by 0.2 eV. They were interpolated to 4×4×4 wavevectors, and the theory's delta function was given a standard deviation of 0.44 meV. The structure is frozen at every temperature. Anharmonicity and the long free paths of sound waves are left out.", "known_error": "It failed our check on 17 totals from laboratories, with a root-mean-square error of the logarithm of 44%, against 42% for a guess from one resistivity for all. Without one paper's three Fe–Sn films, whose values are indirect, those are 27 and 39%. By a split made afterwards, the seven non-magnetic ones, all bulk glasses of Zr or Pd, give 9 and 15%, but are too few to judge by. The electrons' part has the resistivity's error. In five non-magnetic glasses the vibrations' part was 0.4 to 0.8 of what the measured total leaves after the Wiedemann–Franz law. Only room temperature was compared.", "cautions": ["Some of these results are doubtful; see the notes after them."], "total_at_300_k_w_per_m_k": 4.5, "electrons_part_at_300_k_w_per_m_k": 4.08, "their_lorenz_number_v2_per_k2": 2.48e-08, "vibrations_part_at_300_k_w_per_m_k": 0.42, "total_by_temperature_w_per_m_k": {"100 K": 1.68, "150 K": 2.4, "200 K": 3.1, "250 K": 3.79, "300 K": 4.5, "400 K": 5.91, "500 K": 7.34, "600 K": 8.78}, "notes_on_the_results": {"cautions": ["In cell 1, some interpolated modes away from Γ are imaginary, and are left out."]}}, "thermopower": {"method": "The same Kubo–Greenwood sums, in r²SCAN without spin, by our plane-wave PAW DFT code.", "known_error": "It isn't converged in the mesh or the broadening, and halving or doubling that flipped its sign in about a third of 270 alloys. In three papers' nine glasses, eight of them based on Ca or Ga, its sign was right, and its root-mean-square error was 4 µV/K, against 6 for guessing zero. It didn't follow their changes with composition.", "at_300_k_microvolt_per_k": 0.4, "its_standard_error_over_the_cells": 1.0, "at_other_broadenings_microvolt_per_k": {"0.05 eV": 0.9, "0.2 eV": 0.1}}, "density_of_states": {"method": "Our sums over the same levels, in r²SCAN without spin, by our plane-wave PAW DFT code, each broadened by exp(−x²/s²) with s = 0.15 eV, and counting both spins.", "known_error": "It wasn't checked against measurements. A measured Sommerfeld coefficient is larger than the bare one, by the electrons' coupling to vibrations and spins.", "at_the_fermi_level_per_ev_and_atom": 0.77, "bare_sommerfeld_coefficient_mj_per_k2_and_mole_of_atoms": 1.8, "by_depth_below_the_fermi_level_per_ev_and_atom": {"0.5 eV": 0.87, "1 eV": 0.94, "1.5 eV": 0.98, "2 eV": 1.02, "2.5 eV": 1.07, "3 eV": 1.09, "3.5 eV": 0.93, "4 eV": 0.59, "4.5 eV": 0.5, "5 eV": 0.64, "5.5 eV": 0.58, "6 eV": 0.23, "6.5 eV": 0.15, "7 eV": 0.1, "7.5 eV": 0.05, "8 eV": 0.07}}, "thermodynamics": {"method": "Our harmonic sums over the modes of cells 1 and 2, in r²SCAN without spin, by our plane-wave PAW DFT code, at constant volume and with no part for electrons or spins.", "known_error": "They weren't checked against measurements. They leave out anharmonicity, expansion, the glass transition and the configurational entropy.", "heat_capacity_j_per_g_k": {"100 K": 0.12, "150 K": 0.141, "200 K": 0.15, "250 K": 0.155, "300 K": 0.158, "400 K": 0.16, "500 K": 0.162, "600 K": 0.162}, "vibrational_entropy_at_300_k_j_per_k_and_mole_of_atoms": 39.0, "zero_point_energy_mev_per_atom": 24.9}, "notes_on_the_results": {"caution": ["Some or all of this alloy's cells have partly unmixed, into domains about as wide as a cell. So the values can depend on the cell's size, and needn't be a uniform glass's."]}, "run_times": ["r²SCAN ground state and Kubo–Greenwood sums in our DFT code, 6 runs (100 atoms): 433 to 510 s each on 16 vCPUs (AMD EPYC).", "r²SCAN relaxation, perturbation theory and Allen–Feldman sums in our DFT code, 2 runs (100 atoms): 4,163 to 4,288 s each on 16 vCPUs (AMD EPYC)."]}